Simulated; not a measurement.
{"formula": "C4H14F5InN2", "space_group": "Ibam", "property": "relaxed structure and formation energy", "method": {"name": "r²SCAN+rVV10", "program": "dft", "known_error": "On molecular and organic crystals with hydrogen in our tests, none with a Hubbard U, it put 14 formation energies 0.1 eV per atom below their measured enthalpies, and made volumes 5% too small, on average. Its competing phases and elements may have used any of our builds. Put on one zero, their energies agreed within 0.13 meV per atom in nine of ten, but about one magnetic run in fifty ended in another state."}, "notes": ["The hull is built from a list of measured and predicted phases of these elements, in the same method. Most of those were relaxed by a learned potential and then loosely by DFT, which in a few left the potential's cell as it was.", "The formation energy leaves out zero-point energy, which matters with so much hydrogen, and in our tests those of compounds rich in N–H bonds lay 0.06 to 0.19 eV per atom below their measured enthalpies.", "An organic compound can lie far above the hull and still keep, since its bonds change only over high barriers.", "The groups are judged by their atoms' distances, and leave out bonds to metals.", "A label such as H1 counts that element's sites, in the structure's order.", "The formation energy is relative to N₂ molecules, H₂ molecules, fcc In, graphite and F₂ molecules.", "Our list of phases has no other structure of this formula, so none was compared.", "The gap in r²SCAN+rVV10 is typically 20 to 30% too narrow, by our tests."], "values": {"formation_energy_eV_per_atom": -0.918, "energy_above_hull_meV_per_atom": 51, "cohesive_energy_eV_per_atom": 4.0, "band_gap_eV": 6.26, "gap_is_direct": false, "least_direct_gap_eV": 6.32, "density_g_per_cm3": 2.31, "volume_Å3_per_atom": 8.31, "magnetic_order": "none", "covalent_groups_of_non_metals_per_formula_unit": {"C4H14N2": 1}, "dimensions_of_bonding": 1, "is_polar": false, "nearest_neighbours_Å": {"N–H": 1.02, "H–C": 1.09, "H–F": 1.63, "In–F": 2.06}, "neighbours": {"N": "3 H (1 at 1.02 and 2 at 1.04 Å) and 1 C at 1.48 Å", "H1": "1 N at 1.02 Å, facing 1 F at 2.86 Å (N–H···F 144°, beyond van der Waals contact), with 2 F to the side at 2.21 Å (N–H···F 110°)", "H2 and H3": "1 C at 1.09 to 1.10 Å", "H4": "1 N at 1.04 Å, facing 1 F at 1.63 Å (N–H···F 171°)", "In": "6 F (4 at 2.06 and 2 at 2.12 Å) [InF₆ octahedron]", "C1": "2 H at 1.09 Å (109° apart), 1 N at 1.48 Å and 1 C at 1.52 Å (N–C–C 110°)", "C2": "2 H at 1.10 Å (107° apart) and 2 C at 1.52 Å (C–C–C 111°)", "F1": "2 In at 2.12 Å (180° apart)", "F2": "1 H at 1.63 Å (bonded to another atom) and 1 In at 2.06 Å"}, "lowest_mixture_of_other_formulas": [{"formula": "(NH4)2InF5", "space_group": "C2/c", "share_of_atoms": 0.615, "formation_energy_eV_per_atom": -1.454, "structure_is_from": "OQMD"}, {"formula": "CH4", "space_group": "I-43m", "share_of_atoms": 0.288, "formation_energy_eV_per_atom": -0.258, "structure_is_from": "the Materials Project"}, {"formula": "C", "share_of_atoms": 0.096}], "energy_above_that_mixture_meV_per_atom": 51}, "measured": ["Measured at 150 K: a = 9.324 Å, b = 11.391 Å and c = 8.401 Å (Jayasundera et al., Chemistry of Materials, 2008; COD 4001270). The relaxed volume is 3.2% smaller. In the measured cell, the relaxed fractional coordinates put every atom but H within 0.06 Å of its measured place, and every H within 0.18 Å. A measured place of H is often rough, above all where it was found with X-rays, which hardly see H and put it too near the atom that it is bonded to.", "Measured: volume 8.58 Å³/atom (150 K, diffraction)."], "structure": {"cell": {"a": 9.047, "b": 11.258, "c": 8.484}, "sites": [["N", "8j", 0.2136, 0.2832, 0], ["H", "8j", 0.205, 0.1929, 0], ["H", "16k", 0.0065, 0.3044, 0.1047], ["H", "16k", 0.1392, 0.4999, 0.1037], ["H", "16k", 0.2302, 0.1896, 0.3991], ["In", "4a", 0, 0, 0.25], ["C", "8j", 0.0641, 0.337, 0], ["C", "8j", 0.0761, 0.4713, 0], ["F", "4c", 0, 0, 0], ["F", "16k", 0.1604, 0.1296, 0.2414]], "relaxed_in": "r²SCAN+rVV10", "before_relaxation": {"source": "a measured one from the Crystallography Open Database", "space_group": "Ibam", "cell": {"a": 9.324, "b": 11.391, "c": 8.401}, "sites": [["N", "8j", 0.2105, 0.2865, 0], ["H", "8j", 0.2031, 0.2086, 0], ["H", "16k", 0.0125, 0.3135, 0.0935], ["H", "16k", 0.127, 0.4979, 0.0934], ["H", "16k", 0.2421, 0.1905, 0.4135], ["In", "4a", 0, 0, 0.25], ["C", "8j", 0.0647, 0.3395, 0], ["C", "8j", 0.0746, 0.4721, 0], ["F", "4c", 0, 0, 0], ["F", "16k", 0.1549, 0.1274, 0.2436]]}}, "notes_on_the_results": {"notes": ["DFT reaches this structure both by itself and after a learned potential has taken the relaxation's first steps. No distortion of lower symmetry was looked for, except any that an order of spins or orbitals brings, so the crystal may be unstable against one.", "Through its 6 F, In shares corners with 2 In (In–F–In 180°). That count leaves out N and C.", "The strongest bonds, judged by their lengths, form chains and separate C₄H₁₄N₂ groups, and the shortest contact between those is H–F at 1.63 Å. Between atoms other than H it is N–F at 2.66 Å.", "The relaxed crystal is itself among the listed phases, and the Materials Project or the COD lists a sample in its space group.", "No moments survive from a start with parallel spins.", "The band gap is indirect, from the zone-boundary point k = (0, 1, 0) to Γ. The least direct gap lies at Γ. Here k is in the reciprocal axes of the conventional cell."]}, "run_times": {"relaxation_and_ground_state": ["The learned potential PET-MAD, first guess at the structure, which DFT may not use (52 atoms): 13 s on 4 vCPUs (Intel Xeon).", "r²SCAN+rVV10 single point, 2 runs (52 atoms, 3×3×3 k-mesh, spin-polarised): 9 to 10 s each on 16 vCPUs (AMD EPYC).", "r²SCAN+rVV10 relaxation, 4 runs (52 atoms): from 11 s (16 k-points, 7 steps) to 20 s (3×3×3 k-mesh, 11 steps) on 16 vCPUs (AMD EPYC), summing to 58 s.", "r²SCAN+rVV10 single point with band energies, 2 runs (52 atoms, 3×3×3 k-mesh): 12 s (bands at 15 k-points) and 16 s (bands at 56 k-points) on 16 vCPUs (AMD EPYC).", "Together these used 29 vCPU-minutes."]}}